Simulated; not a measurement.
{"formula": "Cs2PuCl6", "space_group": "Fm-3m", "property": "band gap", "method": {"name": "HSE06, without phonons or spin–orbit coupling", "program": "dft", "known_error": "We have no test on such magnets, and in our tests on four magnetic dioxides of actinides HSE06 missed the measured gap by 0.3 eV on average."}, "notes": ["Whether the gap is direct is judged in the zone of the magnetic cell, which is twice as large as the crystal's primitive cell and folds its bands.", "Spin–orbit coupling, which is left out, splits a partly filled f shell, and may change this gap markedly.", "The remaining notes are on the crystal's structure and ground state.", "A partly filled 5f shell has several states in r²SCAN, and a calculation can end in one that is up to 0.1 eV per atom above the lowest, with another gap and another ranking of the magnetic orders.", "r²SCAN puts the filled 5f levels of plutonium too high and the empty ones too low, so the real gap may be much wider than r²SCAN's, as it was by 1.5 to 2 eV in our tests of three dioxides.", "r²SCAN+rVV10 can choose the wrong magnetic order, or give one to a crystal that really has none."], "caution": "The crystal's structure or ground state is in some doubt; see the notes after the results.", "structure": {"cell": {"a": 10.457}, "sites": [["Cs", "8c", 0.25, 0.25, 0.25], ["Pu", "4a", 0, 0, 0], ["Cl", "24e", 0.2475, 0, 0]], "relaxed_in": "r²SCAN+rVV10", "starting_structure": "a calculated one from the Alexandria database"}, "values": {"band_gap_eV": 3.15, "gap_type": "indirect", "least_direct_gap_eV": 3.2, "band_gap_with_spin_orbit_eV": null}, "ground_state": {"method": "r²SCAN+rVV10", "program": "dft", "energy_above_hull_meV_per_atom": 25, "band_gap_eV": 0.87, "band_gap_with_spin_orbit_eV": 1.08, "magnetic_order": "antiferromagnetic"}, "notes_on_the_results": {"notes": ["HSE06 with spin–orbit coupling isn't set up here for magnets. The change that the coupling makes in r²SCAN+rVV10 would leave a gap of 3.36 eV, but what it does to this partly filled shell there needn't hold in HSE06.", "The remaining notes are on the crystal's structure and ground state.", "The crystal lies 25 meV per atom above another structure of this formula, a measured one (COD 2310852) in space group P-3m1.", "The ground state's moments on plutonium are the spins alone, without the orbital moments that spin–orbit coupling brings. The real moments on plutonium, and their order, may be quite different, or they may vanish.", "In its magnetic order, a distortion strains the crystal by up to 0.2% and shifts atoms by up to 0.01 Å, which is averaged out in the structure that is given."]}, "run_times": {"this_property": ["HSE06 single point with band energies (18 atoms, 16 k-points, bands at 3 k-points, spin-polarised): 5.6 min on 16 vCPUs (Intel Xeon).", "HSE06 single point with band energies (18 atoms, 16 k-points, bands at 3 k-points, spin-polarised): 3.9 min on 32 vCPUs (Intel Xeon).", "PBEsol+U single point, 2 runs (18 atoms, 4 k-points, spin-polarised): 10 to 12 s each on 4 vCPUs (Intel Xeon).", "PBEsol+U search for the lowest filling of the orbitals (18 atoms, 4 k-points, spin-polarised, light settings): 38 s on 4 vCPUs (Intel Xeon).", "Together these used 3.6 vCPU-hours."]}}